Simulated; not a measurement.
{"formula": "K3AuSn4", "space_group": "Pmmn", "property": "band gap under pressure", "method": {"name": "r²SCAN, from cells of slightly less and more volume with the shape and atoms relaxed, at 0 K", "program": "dft", "known_error": "In our tests of r²SCAN on nine mostly stiff crystals without moments, the gap's dE/d ln V was on average 1.0 eV from the measured one and its dE/dP 7 meV per GPa, though a soft crystal's error per GPa can be many times that."}, "notes": ["The slopes leave out spin–orbit coupling, which can change them.", "The remaining notes are on the crystal's structure and ground state.", "In an intermetallic compound, boride, carbide or silicide of a transition metal, the gap in r²SCAN can be too wide as well as too narrow."], "caution": "Some of these results are doubtful; see the notes after them.", "structure": {"origin_choice": 2, "cell": {"a": 6.995, "b": 12.625, "c": 6.582}, "sites": [["K", "2a", 0.25, 0.25, 0.0616], ["K", "4e", 0.25, 0.005, 0.6698], ["Au", "2b", 0.25, 0.75, 0.8142], ["Sn", "4e", 0.25, 0.6268, 0.1665], ["Sn", "4f", 0.5257, 0.25, 0.5391]], "relaxed_in": "r²SCAN", "starting_structure": "a calculated one from the Materials Project"}, "values": {"gap_slope_with_pressure_meV_per_GPa": -117, "gap_slope_with_log_volume_eV": 1.84, "least_direct_gap_slope_with_log_volume_eV": null, "hydrostatic_bulk_modulus_GPa": 15.8}, "ground_state": {"method": "r²SCAN", "program": "dft", "energy_above_hull_meV_per_atom": 0, "band_gap_eV": 0.62, "band_gap_with_spin_orbit_eV": 0.6, "magnetic_order": "none"}, "notes_on_the_results": {"notes": ["With 2% less and more volume (steps of 0.02 in ln V), and the shape and atoms relaxed, the pressure changes by +0.33 and −0.30 GPa, which is a bulk modulus of 15.8 GPa. Each 1% of volume changes a by 0.40%, b by 0.47% and c by 0.13%.", "The r²SCAN gap changes by −38 meV when squeezed and by +36 meV when stretched, so dE/d ln V is 1.84 eV and dE/dP is −116.7 meV per GPa.", "The least direct gap changes by −81 meV when squeezed and by +44 meV when stretched. Those make no single slope. The squeezed side alone gives a dE/d ln V of 4.04 eV and the stretched side 2.19, and neither counts as a result."]}, "run_times": {"this_property": ["r²SCAN relaxation in a fixed cell, 6 runs (16 atoms, 64 k-points): from 16 s (1 step) to 28 s (4 steps) on 16 vCPUs (AMD EPYC), summing to 2.3 min.", "r²SCAN single point with band energies, 3 runs (16 atoms, 48 k-points, bands at 33 k-points): 14 s each on 16 vCPUs (AMD EPYC), summing to 42 s.", "Together these used 48 vCPU-minutes."]}}